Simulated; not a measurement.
{"formula": "Cu3(AsF6)F6", "space_group": "Im-3m", "property": "magnetic ground state among collinear orders", "method": {"name": "r²SCAN", "program": "dft", "known_error": "On oxides and halides that come out as metals without a U in our tests, it told rightly whether a magnet has a net moment or is an antiferromagnet in 25 of 44, and gave moments to 32 of 38 that have no magnetic order. Its competing phases and elements may have used one too. Put on one zero, their energies agreed within 0.13 meV per atom in nine of ten, but about one magnetic run in fifty ended in another state."}, "notes": ["The moments are spins alone, and a site's is that within a sphere whose radius is about 0.4 of its atom's shortest bond.", "Without a U, r²SCAN can turn an insulating oxide or halide with moments into a metal.", "r²SCAN can give a metal moments that are too large, or that the real one lacks, and can choose the wrong order."], "caution": "Some of these results are doubtful; see the notes after them.", "values": {"magnetic_order": "antiferromagnetic", "kind_of_order_is_decided_in_this_method": true, "net_moment_μB_per_formula_unit": 0.0, "site_moments_μB": {"Cu": [0.87, -0.87]}, "list_of_orders": [{"order": "the ground state's order (spins opposed in all of the Cu–Cu pairs at 3.81 Å)", "energy_meV_per_magnetic_atom": -178}, {"order": "spins opposed in 2/3 of the Cu–Cu pairs at 3.81 Å", "energy_meV_per_magnetic_atom": -124}, {"order": "spins opposed in 1/3 of the Cu–Cu pairs at 3.81 Å", "energy_meV_per_magnetic_atom": -49}, {"order": "parallel spins", "energy_meV_per_magnetic_atom": 0}]}, "structure": {"cell": {"a": 7.601}, "sites": [["Cu", "6b", 0, 0.5, 0.5], ["As", "2a", 0, 0, 0], ["F", "12d", 0.25, 0, 0.5], ["F", "12e", 0.2275, 0, 0]], "relaxed_in": "r²SCAN", "starting_structure": "a calculated one from the Materials Project"}, "ground_state": {"method": "r²SCAN", "program": "dft", "energy_above_hull_meV_per_atom": 53}, "notes_on_the_results": {"notes": ["By their coarse meshes of k-points, the list's energies can be several meV off.", "Spins are opposed in all of the Cu–Cu pairs at 3.80 Å and in none at 5.37 Å. The spins form alternating (111) layers, 2.2 Å apart. The pairs that F bridges at over 140° are Cu–F–Cu at 3.80 Å (180°), all opposed.", "This is the lowest state found from 13 collinear starts. The list's distances and energies, per Cu, are from rougher runs with fewer k-points, on the structure relaxed from parallel spins. With the two compared states relaxed and with the full k-points, this state lies 177 meV per Cu below parallel spins. The list leaves out the state without moments, which lies at +44.", "The ground state's Fermi level lies about 0.2 eV below a gap of about 0.9 eV, with 2 holes between them for every 32 atoms."]}}